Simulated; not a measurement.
{"formula": "RbNa3SnO4", "space_group": "I4_1/a", "property": "Mössbauer parameters", "of": {"nucleus": "119Sn"}, "method": {"name": "r²SCAN", "program": "dft", "known_error": "In our tests its isomer shifts missed 27 measured ones by 0.12 mm/s on average, and its splittings were typically a quarter off, and too large for tin(II)."}, "notes": ["The parameters are for atoms at rest. Velocities are for the γ ray of 23.87 keV. The splitting has the sign of eQVzz, for the excited level's tabulated quadrupole moment Q of −132 mb (Stone, IAEA, INDC(NDS)-0833, 2021).", "The isomer shift is against CaSnO₃ or SnO₂, from the density at the nucleus by a straight line that is fitted to the measured shifts of 27 sites. How well it ranks similar crystals hasn't been tested.", "Spin–orbit coupling is left out, which can move the gradients at and beside Sn. In our tests it moved some heavy elements' by next to nothing, and Bi's in Bi₂Se₃ by over half.", "The remaining notes are on the crystal's structure and ground state.", "The gap in r²SCAN is typically 20 to 30% too narrow, by our tests."], "values": {"sites": {"Sn": {"isomer_shift_mm_per_s": 0.62, "quadrupole_splitting_mm_per_s": -0.35, "Vzz_1e21_V_per_m2": 3.92, "asymmetry": 0.67, "Vzz_axis": "at right angles to c"}}}, "structure": {"origin_choice": 2, "cell": {"a": 12.742, "c": 15.06}, "sites": [["Rb", "16f", 0.229, 0.0128, 0.4148], ["Na", "16f", 0.0034, 0.1132, 0.3199], ["Na", "16f", 0.0215, 0.0913, 0.0573], ["Na", "16f", 0.0307, 0.0895, 0.5643], ["Sn", "16f", 0.0371, 0.0743, 0.8047], ["O", "16f", 0.0396, 0.4006, 0.916], ["O", "16f", 0.0541, 0.4247, 0.6993], ["O", "16f", 0.0806, 0.4261, 0.1854], ["O", "16f", 0.0889, 0.4143, 0.451]], "relaxed_in": "r²SCAN", "starting_structure": "a measured one from the Crystallography Open Database"}, "ground_state": {"method": "r²SCAN", "program": "dft", "energy_above_hull_meV_per_atom": 8, "magnetic_order": "none"}, "notes_on_the_results": {"notes": ["By Löwdin's projections, Sn's valence shell holds 0.91 s and 1.65 p electrons, of which the p orbital along the axis of Vzz holds 0.55 electrons, and the two across it 0.55 each on average. These counts move charge from anions to cations, so they compare only between sites with like neighbours, and to about 0.03 electron. In our tests an imbalance of under 0.2 electron followed the gradient poorly. In a few test crystals an s electron was worth about +3.6 mm/s of shift, and a p electron −0.4."]}, "run_times": {"this_property": ["r²SCAN single point with electric field gradients (72 atoms, 32 k-points): 53 s on 16 vCPUs (Intel Xeon).", "r²SCAN single point (72 atoms, 32 k-points): 90 s on 16 vCPUs (Intel Xeon).", "Together these used 38 vCPU-minutes."]}}